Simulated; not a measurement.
{"formula": "Rb2CdPH", "space_group": "P2_1/m", "property": "electric field gradients and quadrupole couplings", "method": {"name": "r²SCAN+rVV10", "program": "dft", "known_error": "In our tests on 74 crystals, 83 quadrupole couplings of various elements lay typically 10% from the measured ones, and within 25% four times in five, though small ones can be far off."}, "notes": ["The gradients are for atoms at rest. Vzz is the tensor's principal value of largest size. A coupling is the size of eQVzz/h, for the isotope's tabulated quadrupole moment Q (Stone, IAEA, INDC(NDS)-0833, 2021). A site's number counts its element's sites in the structure's order.", "Our tests had no ²H.", "The remaining notes are on the crystal's structure and ground state.", "The gap in r²SCAN+rVV10 is typically 20 to 30% too narrow, by our tests."], "caution": "Some of these results are doubtful; see the notes after them.", "values": {"sites": {"Rb1": {"Vzz_1e21_V_per_m2": -2.26, "asymmetry": 0.25, "Vzz_axis": "at 83° to the line to its nearest atom, an H", "isotope": "87Rb", "quadrupole_coupling_size_MHz": 7.29, "highest_NQR_line_MHz": 3.68}, "Rb2": {"Vzz_1e21_V_per_m2": -2.1, "asymmetry": 0.62, "Vzz_axis": "at 67° to the line to its nearest atom, an H", "isotope": "87Rb", "quadrupole_coupling_size_MHz": 6.77, "highest_NQR_line_MHz": 3.59}, "Cd": {"Vzz_1e21_V_per_m2": 28.8, "asymmetry": 0.34}, "P": {"Vzz_1e21_V_per_m2": 3.36, "asymmetry": 0.87}, "H": {"Vzz_1e21_V_per_m2": 0.42, "asymmetry": 0.08, "isotope": "2H", "quadrupole_coupling_size_MHz": 0.029, "highest_NQR_line_MHz": 0.023}}}, "structure": {"cell": {"a": 7.311, "b": 4.353, "c": 9.49, "beta": 108.99}, "sites": [["Rb", "2e", 0.1644, 0.25, 0.4003], ["Rb", "2e", 0.2268, 0.25, 0.9521], ["Cd", "2e", 0.5376, 0.25, 0.7396], ["P", "2e", 0.6444, 0.25, 0.2938], ["H", "2e", 0.811, 0.25, 0.8224]], "relaxed_in": "r²SCAN+rVV10", "starting_structure": "a calculated one from the Alexandria database"}, "ground_state": {"method": "r²SCAN+rVV10", "program": "dft", "energy_above_hull_meV_per_atom": 36, "magnetic_order": "none"}, "notes_on_the_results": {"notes": ["Where the asymmetry is near 1, Vzz's sign and axis say little."]}, "run_times": {"this_property": ["r²SCAN+rVV10 single point with electric field gradients (10 atoms, 140 k-points): 8 s on 16 vCPUs (Intel Xeon)."]}}